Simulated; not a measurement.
{"formula": "CsRbTeSe3", "space_group": "C2/m", "property": "electric field gradients and quadrupole couplings", "method": {"name": "r²SCAN+rVV10", "program": "dft", "known_error": "In our tests on 74 crystals, 83 quadrupole couplings of various elements lay typically 10% from the measured ones, and within 25% four times in five, though small ones can be far off."}, "notes": ["The gradients are for atoms at rest. Vzz is the tensor's principal value of largest size. A coupling is the size of eQVzz/h, for the isotope's tabulated quadrupole moment Q (Stone, IAEA, INDC(NDS)-0833, 2021). A site's number counts its element's sites in the structure's order.", "Spin–orbit coupling is left out, which can move the gradients at and beside Te. In our tests it moved some heavy elements' by next to nothing, and Bi's in Bi₂Se₃ by over half.", "The remaining notes are on the crystal's structure and ground state.", "The gap in r²SCAN+rVV10 is typically 20 to 30% too narrow, by our tests."], "structure": {"cell": {"a": 10.905, "b": 8.445, "c": 11.093, "beta": 107.11}, "sites": [["Cs", "4i", 0.1846, 0, 0.5905], ["Rb", "4g", 0, 0.2457, 0], ["Te", "4i", 0.3921, 0, 0.2914], ["Se", "4i", 0.2732, 0, 0.0625], ["Se", "8j", 0.0362, 0.2634, 0.3154]], "relaxed_in": "r²SCAN+rVV10", "starting_structure": "a calculated one from the Alexandria database"}, "values": {"sites": {"Cs": {"Vzz_1e21_V_per_m2": 6.64, "asymmetry": 0.21, "isotope": "133Cs", "quadrupole_coupling_size_MHz": 0.55, "highest_NQR_line_MHz": 0.117}, "Rb": {"Vzz_1e21_V_per_m2": 4.58, "asymmetry": 0.58, "Vzz_axis": "along b", "isotope": "87Rb", "quadrupole_coupling_size_MHz": 14.8, "highest_NQR_line_MHz": 7.79}, "Te": {"Vzz_1e21_V_per_m2": -34.6, "asymmetry": 0.04}, "Se1": {"Vzz_1e21_V_per_m2": 52.6, "asymmetry": 0.07}, "Se2": {"Vzz_1e21_V_per_m2": 52.1, "asymmetry": 0.05}}}, "ground_state": {"method": "r²SCAN+rVV10", "program": "dft", "energy_above_hull_meV_per_atom": 51, "magnetic_order": "none"}, "run_times": {"this_property": ["r²SCAN+rVV10 single point with electric field gradients (12 atoms, 96 k-points): 21 s on 16 vCPUs (Intel Xeon)."]}}